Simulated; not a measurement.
{"formula": "Cs3AuBr", "space_group": "Ama2", "property": "electric field gradients and quadrupole couplings", "method": {"name": "r²SCAN+rVV10", "program": "dft", "known_error": "In our tests on 74 crystals, 83 quadrupole couplings of various elements lay typically 10% from the measured ones, and within 25% four times in five, though small ones can be far off."}, "notes": ["The gradients are for atoms at rest. Vzz is the tensor's principal value of largest size. A coupling is the size of eQVzz/h, for the isotope's tabulated quadrupole moment Q (Stone, IAEA, INDC(NDS)-0833, 2021). A site's number counts its element's sites in the structure's order. The gradients are calculated with harder PAW data than usual, which can change the gradients at elements other than Au by about a tenth.", "Spin–orbit coupling is left out, which can move the gradients at and beside Au. In our tests it moved some heavy elements' by next to nothing, and Bi's in Bi₂Se₃ by over half."], "caution": "Some of these results are doubtful; see the notes after them.", "values": {"sites": {"Cs1": {"Vzz_1e21_V_per_m2": -4.01, "asymmetry": 0.23, "isotope": "133Cs", "quadrupole_coupling_size_MHz": 0.332, "highest_NQR_line_MHz": 0.071}, "Cs2": {"Vzz_1e21_V_per_m2": -3.1, "asymmetry": 0.43, "isotope": "133Cs", "quadrupole_coupling_size_MHz": 0.257, "highest_NQR_line_MHz": 0.054}, "Cs3": {"Vzz_1e21_V_per_m2": -3.72, "asymmetry": 0.51, "isotope": "133Cs", "quadrupole_coupling_size_MHz": 0.309, "highest_NQR_line_MHz": 0.064}, "Br": {"Vzz_1e21_V_per_m2": -0.56, "asymmetry": 0.75, "isotope": "79Br", "quadrupole_coupling_size_MHz": 4.18, "highest_NQR_line_MHz": 2.27}}}, "structure": {"cell": {"a": 5.073, "b": 26.635, "c": 8.625}, "sites": [["Cs", "4b", 0.25, 0.0908, 0], ["Cs", "4b", 0.25, 0.2493, 0.3293], ["Cs", "4b", 0.25, 0.4087, 0.0013], ["Au", "4b", 0.25, 0.3321, 0.6644], ["Br", "4b", 0.25, 0.1691, 0.6651]], "relaxed_in": "r²SCAN+rVV10", "starting_structure": "a calculated one from the Alexandria database"}, "ground_state": {"method": "r²SCAN+rVV10", "program": "dft", "energy_above_hull_meV_per_atom": 78, "magnetic_order": "none"}, "notes_on_the_results": {"notes": ["By Löwdin's projections, Au's d orbitals hold 9.83 electrons, and dxy + dx²−y² − (dxz + dyz)/2 − dz² is 0.00, with z along the axis of Vzz. These counts move charge from anions to cations, so they compare only between sites with like neighbours, and to about 0.03 electron. A positive imbalance makes Vzz more positive, but uneven p orbitals, which aren't counted, often outweigh it.", "At Cs1, Cs2, Cs3 and Br, a coarser mesh of k-points may change the gradient by up to a quarter, or by 0.04 × 10²¹ V/m² where it is small.", "Where the asymmetry is near 1, Vzz's sign and axis say little."]}, "run_times": {"this_property": ["r²SCAN+rVV10 single point with electric field gradients, 2 runs (10 atoms, 800 eV cutoff): 2.2 min (720 k-points) and 3.3 min (336 k-points) on 16 vCPUs.", "r²SCAN+rVV10 single point (10 atoms, 144 k-points): 21 s on 16 vCPUs (AMD EPYC).", "Together these used 93 vCPU-minutes."]}}